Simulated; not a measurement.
{"formula": "Y2Ni4GeAs3", "space_group": "P-4m2", "property": "plasma frequency and Fermi velocity", "method": {"name": "r²SCAN", "program": "The DFT code and BoltzTraP2 26.3.1", "known_error": "In our tests on 28 metals, its plasma frequencies missed the measured ones by 13% in the median and were mostly too high, most of all in the magnets Fe and FeSn, at 1.7 and 2.6 times the measured."}, "notes": ["BoltzTraP2 interpolated the bands from 840 irreducible k-points. The sums over the Fermi surface are at 300 K, without spin–orbit coupling. The plasma frequency is Drude's, unscreened. All electrons are taken to have one mean free path λ, which isn't calculated. Correlations that make electrons heavier are left out."], "structure": {"cell": {"a": 4.055, "c": 9.583}, "sites": [["Y", "2g", 0, 0.5, 0.2462], ["Ni", "1a", 0, 0, 0], ["Ni", "1b", 0.5, 0.5, 0], ["Ni", "2g", 0, 0.5, 0.6266], ["Ge", "1c", 0.5, 0.5, 0.5], ["As", "1d", 0, 0, 0.5], ["As", "2g", 0, 0.5, 0.8684]], "relaxed_in": "r²SCAN", "starting_structure": "a calculated one from the Alexandria database"}, "values": {"plasma_frequency_eV": 3.72, "rms_fermi_velocity_1e5_m_per_s": 4.21, "resistivity_times_mean_free_path_1e-16_ohm_m2": 16.1, "lowest_plasma_frequency_eV": 2.84, "highest_plasma_frequency_eV": 4.09, "resistivity_times_mean_free_path_along_best_axis_1e-16_ohm_m2": 13.5, "resistivity_times_mean_free_path_along_worst_axis_1e-16_ohm_m2": 26.4}, "ground_state": {"method": "r²SCAN", "program": "dft", "energy_above_hull_meV_per_atom": 57, "magnetic_order": "none"}, "notes_on_the_results": {"notes": ["The plasma frequency is 4.09 eV in the ab plane and 2.84 along c, with a root mean square of 3.72. On their own k-mesh, these sums have 0.47 states per eV and atom at the Fermi level.", "The resistivity times λ is 13.5 × 10⁻¹⁶ Ω m² in the ab plane and 26.4 along c, with a harmonic mean of 16.1."]}, "run_times": {"this_property": ["r²SCAN single point with band energies (10 atoms, 294 k-points, bands at 60 k-points): 44 s on 4 vCPUs (Intel Xeon).", "r²SCAN single point with band energies, 6 runs (10 atoms, 294 k-points): from 19 s (bands at 840 k-points) to 82 s (bands at 320 k-points) on 16 vCPUs, summing to 4.0 min.", "BoltzTraP2, band interpolation and Boltzmann transport, 4 runs (10 atoms, 5 bands): from 3 s (60 irreducible k-points) to 7 s (840 irreducible k-points) on 4 vCPUs (Intel Xeon), summing to 19 s.", "Together these used 69 vCPU-minutes."]}}